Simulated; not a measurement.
{"formula": "La2HgO4", "space_group": "C2/m", "property": "Bader charges", "method": {"name": "r²SCAN, with Bader's analysis of the density", "program": "our DFT code", "known_error": "In our tests on over 100 crystals, our DFT code's and VASP's mean charges of an element differed by 0.01 e in the median, and by about 0.3 e at most, in perchlorates, where our DFT code's match a calculation with all the electrons."}, "notes": ["Sites are numbered by element in the order of the structure's list, and are given only where an element's atoms differ by 0.05 e or more.", "A Bader charge is not an oxidation state: in a salt it's usually smaller, and in an alloy it also counts how the atoms share the space.", "Our own script averages the atoms' charges, and gives any maximum of the density on a bond between two like atoms of a non-metal or metalloid to those atoms.", "The values leave out spin–orbit coupling.", "The remaining notes are on the crystal's structure and ground state.", "The gap in r²SCAN is typically 20 to 30% too narrow, by our tests."], "values": {"mean_charges_e": {"La": 2.14, "Hg": 0.82, "O": -1.28}, "charges_of_unlike_sites_e": {"O1": -1.36, "O2": -1.37, "O3": -1.18, "O4": -1.18}, "mean_basin_volumes_Å3": {"La": 18.8, "Hg": 25.8, "O": 15.1}}, "structure": {"cell": {"a": 14.101, "b": 3.917, "c": 10.386, "beta": 120.31}, "sites": [["La", "4i", 0.1196, 0, 0.4563], ["La", "4i", 0.3401, 0, 0.2017], ["Hg", "4i", 0.3839, 0, 0.8378], ["O", "4i", 0.081, 0, 0.6547], ["O", "4i", 0.2738, 0, 0.3915], ["O", "4i", 0.297, 0, 0.9395], ["O", "4i", 0.463, 0, 0.7256]], "relaxed_in": "r²SCAN", "starting_structure": "a calculated one from the Materials Project"}, "ground_state": {"method": "r²SCAN", "program": "our DFT code", "energy_above_hull_meV_per_atom": 0, "magnetic_order": "none"}, "run_times": {"this_property": ["Our DFT code, r²SCAN single point with Bader charges (14 atoms, 160 k-points): 31 s on 4 vCPUs (Intel Xeon)."]}}